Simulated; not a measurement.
{"material": "amorphous ZnSnO₃", "defect": "P in place of Sn", "method": "These results are calculated by density functional theory, in the hybrid HSE06 unless a key names another functional. The film is modelled by 6 periodic cells, with no surface, which were chosen from 8 for a low energy and a wide gap. First the learned potential PET-MAD-S 1.6 quenched them from the melt at about 60 K/ps, with springs to keep hot anions from pairing. r²SCAN then aged each by keeping whichever of over 100 local disturbances lowered it, and r²SCAN+rVV10 relaxed it to zero stress. Plain r²SCAN then relaxed its atoms once more. Each site is a random Sn atom of a cell. The film only relaxes about the defect, and isn't melted or annealed with it, so an impurity that was there during growth may be bonded otherwise. Our plane-wave PAW DFT code relaxed each charge at fixed volume and spin, first in r²SCAN (500 eV) from distorted starts and from the neighbouring charges' structures, and then in HSE06 (450 eV) from the best of those, at the k-point (¼, ¼, ¼), with Γ too for the band edges. Spin–orbit coupling and zero-point motion are left out. Charged cells have Kumagai and Oba's correction, and vertical levels that of Gake et al., both in our own code, with the film's dielectric constants from perturbation theory in r²SCAN, at Γ in one to three of its cells.", "known_error": "In our tests, mostly on vacancies, H and main-group guests in oxides and nitrides, a site's thermodynamic level in HSE06 moved by 0.05 eV in VASP at the same structures (root mean square), by 0.2 in a cell four times as large, and by 0.2 with 60% more starts, which moved a mean of six sites by 0.1. Most hardly moved, and a few by 1 eV or more. Those starts moved HSE06's vertical levels by 0.4 eV, and formation energies in both HSE06 and r²SCAN by 0.2, apart from two sites in Si₃N₄. Where we compared them, HSE06's gaps of such cells lay from about 1.5 eV under measured ones (SiO₂ and AlN) to about 1 over (Nb₂O₅), so whether a level near an edge is in a real film's gap isn't settled.", "check_against_measurements": "In HSE06, eleven vertical levels in amorphous oxides were 0.9 eV from measured absorption, photoemission and detrapping energies (root mean square), which misses our bar of 0.6, though an absorption also has the attraction that these leave out. The error in a change was 1.2 eV, against 2.1 for predicting none. HSE06's thermodynamic levels in two silicate glasses failed against redox potentials in melts: under 80% of pairs were in order, and changes were worse than predicting none. A melt compensates each charge and these cells don't, and the errors follow the defect's charge, by about 1 eV for each unit.", "definitions": "A level is the Fermi level at which two relaxed charges are equal in energy, whatever barrier lies between them. A vertical level keeps the atoms of its first charge, and has no attraction between electron and hole. Each method's edges are its own highest filled and lowest empty levels of the same cell with nothing added. They can be tail states, and they and the film's own traps can lie on the miscoordinated atoms that a fast quench leaves. U is the level at which a charge gains an electron less that at which it loses one. It is given only at sites where every carrier is on or beside the defect, and the spin on the P changes in both steps with no bond between anions made or broken, so its mean needn't be the difference of the mean levels. A carrier counts as spread if under about half of it lies in a sphere of 15 atoms' volume. So small a cell can't hold a shallow, hydrogen-like state. A state with no unpaired electron is spin-restricted. Each method has its own state of each charge, which is the lowest that it found, except that one with a spread carrier has to be 0.7 eV lower to count, and one with a carrier trapped elsewhere 0.5 eV. Charges that weren't tried can be lower, as the film itself can trap further carriers. A bond is any contact within 0.45 Å of the covalent radii's sum that no third atom bridges at over 80°. Formation energies have the Fermi level at the method's own valence edge, and exchange atoms with black P and grey Sn. They leave out what the glass itself gained, where undoing the defect shows a gain. If the P held all the change, its formal valence would be the charge plus 4. An atom's spin or share is that in its Voronoi cell.", "charges_tried": ["+1", "0", "−1"], "site": "5 of 6", "place_angstrom": [3.3, 4.15, 1.37], "bonds_of_the_Sn_that_was_there_in_r2scan": "O at 1.98, O at 1.98, O at 2.05, O at 2.11, O at 2.19 Å", "the_host_cells_atoms_by_number_of_bonds_in_r2scan": {"O": {"3": 44, "4": 19}, "Sn": {"5": 6, "6": 15}, "Zn": {"3": 1, "4": 15, "5": 5}}, "structure_before_relaxing_made_from_the_r2scan_host": {"lattice_angstrom": [[10.829, -0.054, -0.116], [-0.051, 10.991, 0.168], [-0.115, 0.17, 10.831]], "positions_angstrom": {"O1": [5.59, 1.34, 6.99], "O2": [10.02, 7.13, 3.83], "O3": [5.53, 1.42, 10.45], "O4": [0.97, 8.15, 5.74], "O5": [3.1, 6.61, 8.19], "O6": [7.96, 2.64, 5.92], "O7": [8.58, 5.85, 9.74], "O8": [3.0, 1.12, 8.79], "O9": [9.78, 3.94, 2.46], "O10": [4.75, 8.95, 3.37], "O11": [2.29, 5.01, 5.63], "O12": [2.45, 0.02, 1.31], "O13": [3.14, 5.42, 10.56], "O14": [0.18, 4.65, 10.52], "O15": [4.3, 9.68, 7.27], "O16": [6.32, 9.38, 0.71], "O17": [3.99, 10.98, 5.03], "O18": [1.65, 11.0, 6.86], "O19": [8.86, 8.48, 10.56], "O20": [10.04, 9.82, 4.89], "O21": [0.06, 1.63, 1.02], "O22": [8.53, 11.06, 10.57], "O23": [6.7, 10.26, 5.08], "O24": [7.37, 0.75, 2.51], "O25": [5.36, 3.75, 1.13], "O26": [0.18, 2.15, 6.53], "O27": [10.34, 6.23, 1.42], "O28": [4.1, 4.98, 3.24], "O29": [10.47, 1.85, 9.08], "O30": [9.43, 8.11, 7.89], "O31": [7.02, 9.9, 8.58], "O32": [8.67, 6.55, 5.96], "O33": [-0.08, 9.27, 1.86], "O34": [9.08, 0.14, 7.23], "O35": [9.76, 4.13, 7.56], "O36": [1.73, 3.93, 8.41], "O37": [1.72, 7.09, 3.13], "O38": [7.68, 6.02, 1.39], "O39": [1.74, 1.89, 4.02], "O40": [0.34, 10.25, 9.75], "O41": [8.08, 3.14, 0.38], "O42": [8.03, 9.15, 2.89], "O43": [6.97, 3.7, 3.3], "O44": [9.81, 1.39, 3.95], "O45": [5.64, 7.29, 9.68], "O46": [4.26, 2.4, 3.42], "O47": [1.15, 7.55, 10.08], "O48": [1.65, 4.16, 2.46], "O49": [5.39, 4.43, 5.74], "O50": [2.81, 2.67, 11.07], "O51": [6.69, 6.54, 3.9], "O52": [7.55, 2.42, 8.59], "O53": [7.12, 5.17, 7.52], "O54": [5.1, 3.88, 8.73], "O55": [4.78, 6.73, 1.62], "O56": [3.26, 2.58, 6.41], "O57": [4.83, 0.5, 1.97], "O58": [1.57, 10.34, 3.98], "O59": [0.53, 6.11, 7.54], "O60": [10.59, 4.4, 4.78], "O61": [3.67, 9.74, 10.33], "O62": [3.77, 7.46, 5.21], "O63": [6.07, 7.85, 6.53], "Sn64": [9.12, 9.78, 8.98], "Sn65": [6.37, 3.23, 7.13], "Sn66": [3.69, 0.75, 10.75], "Sn67": [0.3, 5.53, 3.24], "Sn68": [3.69, 3.75, 4.83], "Sn69": [9.11, 6.01, 7.84], "Sn70": [0.68, 4.13, 6.64], "Sn71": [3.1, 0.59, 3.19], "Sn72": [9.31, 4.73, 0.6], "Sn73": [6.05, 5.35, 2.4], "Sn74": [2.3, 6.93, 6.41], "Sn75": [0.51, 0.6, 5.14], "Sn76": [6.04, 2.21, 2.37], "Sn77": [6.69, 6.14, 5.83], "Sn78": [0.55, 8.67, 3.74], "Sn79": [3.68, 0.59, 6.79], "Sn80": [4.95, 9.14, 5.39], "Sn81": [1.51, 5.75, 9.39], "Sn82": [6.21, 10.0, 2.59], "Sn83": [9.23, 2.17, 7.5], "Zn84": [6.58, 10.94, 10.15], "Zn85": [8.8, 9.61, 1.2], "Zn86": [7.02, 11.01, 6.89], "Zn87": [3.4, 3.05, 8.45], "Zn88": [4.63, 5.74, 9.18], "Zn89": [8.48, 10.83, 4.2], "Zn90": [3.67, 7.14, 3.21], "Zn91": [6.38, 3.17, 10.1], "Zn92": [0.3, 2.49, 2.72], "Zn93": [9.81, 8.19, 5.99], "Zn94": [5.59, 8.6, 8.3], "Zn95": [10.76, 7.73, 0.39], "Zn96": [8.34, 7.21, 2.96], "Zn97": [9.13, 1.87, 10.69], "Zn98": [0.98, 0.76, 8.34], "Zn99": [8.88, 3.23, 4.21], "Zn100": [0.57, 10.82, 0.89], "Zn101": [7.39, 7.23, 10.49], "Zn102": [1.99, 9.17, 9.72], "Zn103": [4.83, 8.13, 0.33], "Zn104": [0.9, 2.86, 10.41], "P105": [3.3, 4.15, 1.37]}}, "gap_in_hse06_ev": 2.44, "gap_in_r2scan_ev": 1.25, "levels": [{"charges": "+1/0", "above_valence_edge_in_hse06_ev": null, "below_conduction_edge_in_hse06_ev": null, "notes_on_hse06": ["Here there is no value, as a carrier is spread over the cell at charge 0."]}, {"charges": "0/−1", "above_valence_edge_in_hse06_ev": null, "below_conduction_edge_in_hse06_ev": null, "notes_on_hse06": ["Here there is no value, as a carrier is spread over the cell at charge 0."]}, {"charges": "+1/−1", "above_valence_edge_in_hse06_ev": 2.92, "below_conduction_edge_in_hse06_ev": -0.48, "above_valence_edge_in_r2scan_ev": 2.0, "notes_on_hse06": ["Here it lies above the conduction edge, so charge −1 is at best metastable.", "Here a carrier lies mainly on the film's atoms beyond the defect's first neighbours at charge −1, in a trap that the film has anyway or that the defect made."]}], "states_in_hse06": [{"charge": "+1", "unpaired_electrons": 0, "lowest_of_the_charges_tried_at_fermi_levels": "throughout the gap", "formation_energy_in_r2scan_ev": -2.96, "correction_included_in_hse06_ev": -0.05, "bonds_of_the_added_P": "O at 1.48, O at 1.56, O at 1.57, O at 1.61 Å", "unpaired_electrons_tried_in_either_method": [0], "starts": {"HSE06": 1, "r²SCAN": 6}, "largest_force_ev_per_angstrom": 0.003, "relaxed_positions_of_atoms_that_moved_over_0.15_angstrom": {"O2": [9.88, 7.27, 3.85], "O9": [9.97, 3.96, 2.42], "O12": [2.45, 0.24, 1.24], "O13": [3.24, 5.18, 10.55], "O25": [4.94, 3.71, 1.16], "O27": [10.14, 6.3, 1.49], "O28": [4.23, 5.19, 3.61], "O37": [1.57, 7.02, 3.18], "O38": [7.52, 5.98, 1.36], "O43": [6.92, 3.76, 3.09], "O46": [4.34, 2.34, 3.69], "O47": [1.27, 7.47, 10.26], "O48": [2.43, 3.97, 1.87], "O50": [2.96, 2.74, 10.74], "O62": [3.59, 7.62, 5.2], "O63": [5.93, 7.76, 6.51], "Sn67": [0.06, 5.69, 3.35], "Sn73": [5.88, 5.41, 2.44], "Sn76": [5.92, 2.21, 2.49], "Zn88": [4.74, 5.74, 9.02], "Zn90": [3.53, 7.03, 3.25], "Zn96": [8.22, 7.26, 2.87], "P105": [3.39, 3.85, 0.76]}}, {"charge": "0", "unpaired_electrons": 1, "carriers": "some spread over the cell", "bonds_of_the_added_P": "O at 1.48, O at 1.56, O at 1.57, O at 1.60 Å", "atoms_with_most_spin": [{"atom": "Sn76", "spin": 0.06, "from_the_added_atom_angstrom": 3.5, "bonds": "O at 1.96, O at 1.98, O at 2.01, O at 2.11, O at 2.26 Å"}], "unpaired_electrons_tried_in_either_method": [1], "starts": {"HSE06": 2, "r²SCAN": 14}, "largest_force_ev_per_angstrom": 0.007, "relaxed_positions_of_atoms_that_moved_over_0.15_angstrom": {"O2": [9.9, 7.27, 3.86], "O9": [9.97, 3.96, 2.41], "O12": [2.44, 0.26, 1.25], "O13": [3.24, 5.2, 10.54], "O25": [4.94, 3.75, 1.14], "O27": [10.14, 6.31, 1.5], "O28": [4.24, 5.2, 3.61], "O37": [1.58, 7.04, 3.16], "O38": [7.53, 5.98, 1.36], "O43": [6.95, 3.75, 3.11], "O46": [4.36, 2.34, 3.65], "O47": [1.27, 7.49, 10.26], "O48": [2.43, 4.01, 1.87], "O50": [2.96, 2.76, 10.75], "O62": [3.6, 7.63, 5.19], "O63": [5.93, 7.75, 6.51], "Sn67": [0.09, 5.68, 3.35], "Sn73": [5.88, 5.41, 2.44], "Zn88": [4.74, 5.74, 9.01], "Zn90": [3.55, 7.05, 3.24], "P105": [3.39, 3.88, 0.75]}}, {"charge": "−1", "unpaired_electrons": 0, "carriers": "some trapped elsewhere in the film", "formation_energy_in_r2scan_ev": 1.04, "correction_included_in_hse06_ev": 0.32, "bonds_of_the_added_P": "O at 1.49, O at 1.55, O at 1.57, O at 1.58 Å", "shortest_new_or_shortened_unbridged_contacts_between_the_films_cations": ["Sn76–Zn91 at 2.85 Å"], "trapped_pairs": [{"what": "a pair of electrons", "mainly_on": [{"atom": "Sn76", "share": 0.32, "from_the_added_atom_angstrom": 3.7, "bonds": "O at 2.03, O at 2.06, O at 2.21, Zn at 2.85 Å"}]}], "other_minima": [{"uncorrected_energy_over_this_in_hse06_ev": 0.57, "unpaired_electrons": 2}], "unpaired_electrons_tried_in_either_method": [0, 2], "starts": {"HSE06": 3, "r²SCAN": 30}, "largest_force_ev_per_angstrom": 0.036, "relaxed_positions_of_atoms_that_moved_over_0.15_angstrom": {"O3": [5.42, 1.25, 10.1], "O9": [10.05, 3.99, 2.35], "O10": [4.93, 8.82, 3.49], "O12": [2.36, 0.47, 1.22], "O23": [6.82, 10.0, 5.42], "O24": [7.19, 0.58, 2.93], "O25": [4.85, 4.11, 1.07], "O27": [10.19, 6.33, 1.48], "O28": [4.29, 5.19, 3.68], "O46": [4.41, 2.32, 3.48], "O48": [2.35, 4.25, 1.85], "O49": [5.44, 4.33, 5.88], "O50": [2.94, 2.95, 10.77], "O57": [4.7, 0.19, 1.85], "O61": [3.53, 9.64, 10.42], "O62": [3.55, 7.68, 5.19], "O63": [5.8, 7.6, 6.59], "Sn66": [3.71, 0.6, 10.73], "Sn67": [0.14, 5.66, 3.31], "Sn73": [5.91, 5.37, 2.47], "Sn76": [6.21, 2.2, 2.19], "Zn88": [4.69, 5.72, 9.03], "Zn89": [8.39, 10.73, 4.33], "Zn91": [6.33, 2.99, 10.25], "P105": [3.34, 4.11, 0.75]}}]}